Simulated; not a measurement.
{"formula": "C18H6F10", "space_group": "P-1", "property": "orbital make-up of the electronic states", "method": {"name": "r²SCAN+rVV10, with Löwdin's projections of the states", "program": "our DFT code", "known_error": "In our tests on 61 crystals, our DFT code and VASP agreed within 0.05 eV on a centre and 1 point on a share nine times in ten, but another choice of orbitals often changes a share by 10 to 60% of itself, and typically moves a centre by 0.1 eV, or by 0.3 for an early metal's d and 0.7 for a metal's p."}, "notes": ["Our DFT code projects the states on free atoms' orbitals, made orthogonal by Löwdin's method, and our own script averages over energy, so counts and shares are approximate.", "A shell's centre is the mean energy of the middle 80% of its filled states, over all its element's atoms, and its marks are the means around their 10% and 90% points. Its count includes its share of the bonds, so a formally empty shell has one too.", "Energies are from the valence-band top, and states are counted down to −12 eV. A shell may have gaps between its marks, so its centre is a mean and needn't be a level. Weight in a distant band can pull a mark far out, and the centre too.", "The shares of the highest filled and the lowest empty state are means over any states that are degenerate with them. Those within 0.3 eV can differ, since a flatter band nearby can outweigh that state.", "The rest of the states lies in shells that aren't named, such as most elements' outer s, or in no orbital, as between the atoms."], "caution": "Some of these results are doubtful; see the notes after them.", "structure": {"cell": {"a": 5.757, "b": 8.052, "c": 8.394, "alpha": 78.66, "beta": 76.05, "gamma": 74.28}, "sites": [["C", "2i", 0.007, 0.2749, 0.225], ["C", "2i", 0.0342, 0.9618, 0.2667], ["C", "2i", 0.1126, 0.1059, 0.2854], ["C", "2i", 0.1347, 0.7819, 0.3257], ["C", "2i", 0.1618, -0.0026, 0.8177], ["C", "2i", 0.1862, 0.6909, 0.8575], ["C", "2i", 0.2708, 0.8292, 0.8789], ["C", "2i", 0.3242, 0.716, 0.4072], ["C", "2i", 0.4055, 0.5342, 0.459], ["H", "2i", 0.0453, 0.6905, 0.2998], ["H", "2i", 0.3107, 0.4466, 0.4313], ["H", "2i", 0.4212, 0.8007, 0.4363], ["F", "2i", 0.0882, 0.4066, 0.2483], ["F", "2i", 0.2494, 0.1259, 0.8428], ["F", "2i", 0.2887, 0.5283, 0.9137], ["F", "2i", 0.2954, 0.085, 0.3661], ["F", "2i", 0.4552, 0.8003, 0.9581]], "relaxed_in": "r²SCAN+rVV10", "starting_structure": "a measured one from the Crystallography Open Database"}, "values": {"filled_shells": {"C 2p": {"electrons_per_atom": 2.4, "centre_eV": -5.89, "lower_mark_eV": -10.0, "upper_mark_eV": -1.4}, "H 1s": {"electrons_per_atom": 0.7, "centre_eV": -6.28, "lower_mark_eV": -10.0, "upper_mark_eV": -3.8}, "F 2p": {"electrons_per_atom": 5.0, "centre_eV": -7.07, "lower_mark_eV": -9.9, "upper_mark_eV": -4.3}}, "shares_within_0.3_eV_of_the_valence_band_top_percent": {"C 2p": 93, "F 2p": 6, "the rest": 1}, "shares_within_0.3_eV_of_the_conduction_band_bottom_percent": {"C 2p": 93, "F 2p": 4, "the rest": 2}, "shares_of_the_highest_filled_state_percent": {"C 2p": 95, "F 2p": 4, "the rest": 1}, "shares_of_the_lowest_empty_state_percent": {"C 2p": 94, "F 2p": 4, "the rest": 2}}, "ground_state": {"method": "r²SCAN+rVV10", "program": "our DFT code", "energy_above_hull_meV_per_atom": 364, "magnetic_order": "none"}, "notes_on_the_results": {"notes": ["What a shell has below the lowest energy that is counted, as in the 2s bands of N, O and F, is left out, so its count can be short. That limit may run through a band here, so the marks and centres of C 2p and H 1s may depend on it.", "The remaining notes are on the crystal's structure and ground state.", "Its volume ends 6% smaller than in the measured structure from which it began. The calculation leaves out thermal and zero-point expansion.", "In our tests on crystals of molecules, so narrow a gap in r²SCAN+rVV10 was typically 25 to 40% narrower than HSE06's, which may itself be too narrow."]}, "run_times": {"this_property": ["Our DFT code, r²SCAN+rVV10 single point with density of states (34 atoms, 60 k-points, 560-point k-mesh for the density of states): 66 s on 16 vCPUs (AMD EPYC)."]}}